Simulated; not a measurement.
{"formula": "CeAm4N5", "space_group": "R-3m", "property": "Bader charges", "method": {"name": "r²SCAN, with Bader's analysis of the density", "program": "our DFT code", "known_error": "In our tests on over 100 crystals, our DFT code's and VASP's mean charges of an element differed by 0.01 e in the median, and by about 0.3 e at most, in perchlorates, where our DFT code's match a calculation with all the electrons."}, "notes": ["A Bader charge is not an oxidation state: in a salt it's usually smaller, and in an alloy it also counts how the atoms share the space.", "Our own script averages the atoms' charges, and gives any maximum of the density on a bond between two like atoms of a non-metal or metalloid to those atoms.", "Electrons between the atoms, as in an electride, count as an atom's unless the density has a maximum there.", "The values leave out spin–orbit coupling.", "The remaining notes are on the crystal's structure and ground state.", "Nearly all the compounds of Am from which the hull is built are copies of like elements' compounds, so a missing competing phase is likelier than usual.", "r²SCAN leaves the 4f electron of trivalent Ce at the Fermi level, which can make an insulator a metal. A partly filled 4f shell has several states in r²SCAN, and a calculation can end in one that is up to 0.1 eV per atom above the lowest.", "A partly filled 5f shell has several states in r²SCAN, and a calculation can end in one that is up to 0.1 eV per atom above the lowest, with another gap and another ranking of the magnetic orders. In our tests, r²SCAN's volumes for metals with moments on americium ran from 4 to 15% too large. In our tests against measurement, r²SCAN bound trivalent americium too weakly, by about 0.8 eV for each Am atom, and tetravalent by 0.4. So it can make americium divalent where it really isn't.", "The ground state's moments on americium are the spins alone, without the orbital moments that spin–orbit coupling brings. In trivalent americium, the usual kind, the orbital moment cancels the spin, so americium may really have no moment.", "DFT can miss strong correlation in the 5f bands of americium, so the real states at the Fermi level may be quite different.", "r²SCAN can give a metal moments that are too large, or that the real one lacks, and can choose the wrong order."], "caution": "The crystal's structure or ground state is in some doubt; see the notes after the results.", "values": {"mean_charges_e": {"Ce": 1.88, "Am": 1.6, "N": -1.66}, "mean_basin_volumes_Å3": {"Ce": 16.9, "Am": 18.4, "N": 13.6}}, "structure": {"cell": {"a": 3.555, "c": 43.496}, "sites": [["Ce", "3a", 0, 0, 0], ["Am", "6c", 0, 0, 0.1996], ["Am", "6c", 0, 0, 0.4009], ["N", "3b", 0, 0, 0.5], ["N", "6c", 0, 0, 0.0993], ["N", "6c", 0, 0, 0.3022]], "relaxed_in": "r²SCAN", "starting_structure": "a guess, made by putting other elements into another crystal's structure, with its cell estimated from like compounds, by learned potentials and a fit to DFT's volumes"}, "ground_state": {"method": "r²SCAN", "program": "our DFT code", "energy_above_hull_meV_per_atom": 0, "magnetic_order": "antiferromagnetic"}, "notes_on_the_results": {"notes": ["The remaining notes are on the crystal's structure and ground state.", "Spin–orbit coupling takes the ground state's density of states at the Fermi level from 0.92 to 1.14 per eV per atom. So large a change may come from a sharp peak, and is then unreliable."]}, "run_times": {"this_property": ["Our DFT code, r²SCAN single point with Bader charges (20 atoms, 361 k-points, spin-polarised): 3.5 min on 16 vCPUs (Intel Xeon)."]}}